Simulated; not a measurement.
{"formula": "Ba3Sr4(BO3)3F5", "space_group": "P6_3mc", "property": "refractive index and optical absorption", "method": {"name": "r²SCAN by independent particles, moved to HSE06's gap, without excitons, local fields, phonons or spin–orbit coupling", "program": "dft", "known_error": "In our tests on 54 crystals with direct gaps over 1.2 eV, it missed the refractive index measured below the gap by 3% on average, while Abbe numbers were about a quarter too high, and absorption near the edge was often only half the measured."}, "notes": ["The onsets share the error of HSE06's gap. In our tests on 19 crystals other than halides to which it gave over 6 eV, HSE06 missed the measured gap, mostly an edge of absorption, by 0.65 eV on average, and was usually too narrow.", "The remaining notes are on the crystal's structure and ground state.", "The gap in r²SCAN is typically 20 to 30% too narrow, by our tests."], "caution": "The crystal's structure or ground state is in some doubt; see the notes after the results.", "values": {"refractive_index_at_long_wavelengths": 1.67, "electronic_permittivity": 2.79, "refractive_index_at_589_nm": 1.68, "refractive_index_at_589_nm_by_polarisation": {"across c": 1.68, "along c": 1.7}, "birefringence_at_long_wavelengths": 0.025, "birefringence_at_589_nm": 0.027, "abbe_number": 66, "onset_of_direct_absorption_at_1_per_μm_eV": 6.66, "onset_above_band_gap_eV": 0.47, "onset_of_direct_absorption_at_10_per_μm_eV": 7.37, "direct_absorption_at_589_nm_per_μm": 0, "efficiency_of_an_ideal_solar_cell_0.5_μm_thick_by_direct_absorption_percent": 0.0}, "structure": {"cell": {"a": 10.732, "c": 7.048}, "sites": [["Ba", "6c", 0.1409, 0.8591, 0], ["Sr", "2b", "1/3", "2/3", 0.2306], ["Sr", "6c", 0.4642, 0.5358, 0.6581], ["B", "6c", 0.1889, 0.8111, 0.4383], ["O", "6c", 0.1657, 0.8343, 0.6241], ["O", "12d", 0.0906, 0.402, 0.3444], ["F", "2a", 0, 0, 0.3993], ["F", "2b", "1/3", "2/3", 0.579], ["F", "6c", 0.4223, 0.5777, -0.0169]], "relaxed_in": "r²SCAN", "starting_structure": "a measured one from the Crystallography Open Database"}, "ground_state": {"method": "r²SCAN", "program": "dft", "energy_above_hull_meV_per_atom": 0, "magnetic_order": "none"}, "notes_on_the_results": {"notes": ["Every transition is moved up by 1.14 eV, which makes the least direct gap 6.20 eV, as in HSE06. That is also its band gap, to within 0.02 eV.", "The transition across r²SCAN's least direct gap, at Γ, is forbidden or nearly so: its Kane energy 2|p|²/m is under 0.01 eV. The first transition at that point whose mean Kane energy is 1 eV or more lies 1.11 eV higher.", "Direct absorption that is under 1 per μm, but can still matter in a thick piece, begins at the least direct gap of 6.20 eV.", "Some polarisation reaches 1 per μm at 6.62 eV, and at 7.16 eV all of them do, a spread of 0.54 eV. By axis, it is first reached at 7.16 eV across c and 6.62 eV along c.", "Up to 13 eV, the mean ε₂, smoothed, has peaks of 3.7 at 9.7 eV and 3.0 at 11.6 eV.", "The remaining notes are on the crystal's structure and ground state.", "The crystal's relaxation moved far from the starting structure."]}, "run_times": {"this_property": ["HSE06 single point with band energies (48 atoms, 12 k-points, bands at 4 k-points): 2.1 min on 16 vCPUs (AMD EPYC).", "r²SCAN single point with independent-particle optics, 2 runs (48 atoms, 36 k-points): 43 s (1 k-point for the optics, 162 empty bands) and 28 min (218 empty bands) on 16 vCPUs (AMD EPYC).", "Together these used 8.3 vCPU-hours."]}}